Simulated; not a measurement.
{"formula": "Fe4NiPd15", "space_group": "P4/mmm", "property": "magnetic ground state among collinear orders", "method": {"name": "r²SCAN", "program": "dft", "known_error": "On metals of V to Ni other than oxides and halides in our tests, it told rightly whether a magnet has a net moment or is an antiferromagnet in 82 of 96, made strong magnets' net moments 14% too large on average, and gave moments to 13 of 22 that have no magnetic order. Its competing phases and elements may have used any of our builds. Put on one zero, their energies agreed within 0.13 meV per atom in nine of ten, but about one magnetic run in fifty ended in another state."}, "notes": ["The moments are spins alone, and a site's is that within a sphere whose radius is about 0.4 of its atom's shortest bond.", "A label such as Fe1 counts that element's sites, in the structure's order.", "Moments that are too large can reverse the polarisation's sign, as they do in iron.", "r²SCAN puts the magnetic metals Cr, Fe and Co too low in energy beside many of their compounds, so one that has been made can seem unstable, most of all where that element is among its competing phases.", "In our tests r²SCAN made most magnetic metals' net moments too large, a few by over half. A weak moment can be several times too large, and even a large one may not be real."], "caution": "Some of these results are doubtful; see the notes after them.", "values": {"magnetic_order": "ferromagnetic", "kind_of_order_is_decided_in_this_method": true, "net_moment_μB_per_formula_unit": 19.7, "magnetisation_T": 0.8, "site_moments_μB": {"Fe1": 3.54, "Fe2": 3.56, "Ni": 1.15, "Pd1": 0.33, "Pd2": 0.35, "Pd3": 0.35, "Pd4": 0.35, "Pd5": 0.34, "Pd6": 0.35}, "spin_polarisation_at_fermi_level_percent": -57, "list_of_orders": [{"order": "parallel spins", "energy_meV_per_magnetic_atom": 0}, {"order": "spins opposed in none of the Fe1–Fe1 pairs at 3.86 Å, none of the Fe2–Fe2 pairs at 3.87 Å, none of the Fe1–Fe2 pairs at 3.90 Å and all of the Fe1–Fe1 pairs at 7.58 Å", "energy_meV_per_magnetic_atom": 28}, {"order": "spins opposed in none of the Fe1–Fe1 pairs at 3.86 Å, all of the Fe2–Fe2 pairs at 3.87 Å, none of the Fe1–Fe2 pairs at 3.90 Å and none of the Fe1–Fe1 pairs at 7.58 Å", "energy_meV_per_magnetic_atom": 36}, {"order": "spins opposed in all of the Fe1–Fe1 pairs at 3.86 Å, none of the Fe2–Fe2 pairs at 3.87 Å, none of the Fe1–Fe2 pairs at 3.90 Å and none of the Fe1–Fe1 pairs at 7.58 Å", "energy_meV_per_magnetic_atom": 119}]}, "structure": {"cell": {"a": 3.856, "c": 19.247}, "sites": [["Fe", "2g", 0, 0, 0.1968], ["Fe", "2g", 0, 0, 0.3994], ["Ni", "1a", 0, 0, 0], ["Pd", "1c", 0.5, 0.5, 0], ["Pd", "2e", 0, 0.5, 0.5], ["Pd", "2h", 0.5, 0.5, 0.1996], ["Pd", "2h", 0.5, 0.5, 0.3997], ["Pd", "4i", 0, 0.5, 0.1001], ["Pd", "4i", 0, 0.5, 0.2995]], "relaxed_in": "r²SCAN", "starting_structure": "a calculated one from the Alexandria database"}, "ground_state": {"method": "r²SCAN", "program": "dft", "energy_above_hull_meV_per_atom": 28}, "notes_on_the_results": {"notes": ["By their coarse meshes of k-points, the list's energies can be several meV off.", "The polarisation is averaged over about 0.1 eV, and is negative since it favours the minority spin.", "This is the lowest state found from 27 collinear starts. The list's distances and energies, per Fe or Ni atom, are from rougher runs with fewer k-points, on the structure relaxed from parallel spins. With the two compared states relaxed and with the full k-points, the best other state lies 24 meV per Fe or Ni atom higher. The list leaves out further states, from +49 up."]}}